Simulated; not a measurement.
{"formula": "Bi2Mo3O12", "space_group": "P2_1/c", "property": "relaxed structure and ground state", "method": {"name": "r²SCAN+D4", "program": "dft", "in_general": "The crystal is relaxed with density functional theory in a plane-wave PAW code, using r²SCAN+D4, with spin. That is r²SCAN, a meta-GGA functional, with the D4 correction for dispersion forces. DFT starts from a learned potential's guess (PET-MAD or PET-OMat) where that lies near the starting structure, and from the starting structure too where the guess goes far. A few collinear magnetic orders are tried wherever a moment survives, and the relaxation keeps the starting symmetry unless such an order lowers it. All this is at 0 K, for perfectly ordered crystals, without zero-point energy, spin–orbit coupling or a Hubbard U. D4 adds an attraction between pairs of atoms, whose strength goes by their elements, their numbers of neighbours and their estimated charges, and a term for triples. For many elements the pairs' strength can change abruptly with the number of neighbours, which put steps of up to 40 meV per atom in the energies of their measured crystals as we scaled the cells. Such steps turned up with Be, Na, Mg, K, Ca, Cr, Mn, Fe, Co, Ni, Rb, Sr, Tc, Ru, Pd, In, Sn, Cs, Ba, Eu, Re, Os, Tl and Pb, though seldom with some of them. Smaller ones, of up to about 7 meV per atom, also turned up with some of the other elements, most often Mo and W.", "caveats": ["Spin–orbit coupling, which is left out, may narrow this gap. In our tests on 266 insulators with bismuth, pooled over methods from PBE and r²SCAN to hybrids and G₀W₀, it took 0.45 eV off the gap in the median, and up to 1.7."]}, "values": {"volume_Å3_per_atom": 13.9, "density_g_per_cm3": 6.31, "formation_energy_eV_per_atom": -1.945, "band_gap_eV": 2.83, "least_direct_gap_eV": 2.86, "magnetic_order": "none"}, "structure": {"cell": {"a": 7.686, "b": 11.41, "c": 11.874, "beta": 114.84}, "sites": [["Bi", "4e", 0.0924, 0.1292, 0.4208], ["Bi", "4e", 0.2644, 0.6333, 0.7585], ["Mo", "4e", 0.044, 0.6141, 0.4187], ["Mo", "4e", 0.2599, 0.1312, 0.8001], ["Mo", "4e", 0.4239, 0.6501, 0.1076], ["O", "4e", 0.0447, 0.2082, 0.8003], ["O", "4e", 0.0607, 0.0532, 0.2403], ["O", "4e", 0.1294, 0.2108, 0.0801], ["O", "4e", 0.1352, 0.5497, 0.578], ["O", "4e", 0.1556, 0.057, 0.6585], ["O", "4e", 0.2216, 0.6959, 0.1493], ["O", "4e", 0.2325, 0.7057, 0.4326], ["O", "4e", 0.2954, 0.5588, 0.979], ["O", "4e", 0.305, 0.0277, 0.9117], ["O", "4e", 0.3773, 0.2072, 0.4302], ["O", "4e", 0.4551, 0.0506, 0.278], ["O", "4e", 0.4873, 0.185, 0.7963]], "relaxed_in": "r²SCAN+D4", "starting_structure": "a calculated one from the Materials Project", "before_relaxation": {"space_group": "P2_1/c", "cell": {"a": 7.695, "b": 11.408, "c": 11.848, "beta": 114.31}, "sites": [["Bi", "4e", 0.093, 0.1293, 0.4224], ["Bi", "4e", 0.2611, 0.6328, 0.7582], ["Mo", "4e", 0.0477, 0.6154, 0.4189], ["Mo", "4e", 0.2594, 0.1318, 0.7952], ["Mo", "4e", 0.4239, 0.6484, 0.1069], ["O", "4e", 0.0471, 0.2075, 0.8012], ["O", "4e", 0.059, 0.0517, 0.2384], ["O", "4e", 0.1244, 0.2119, 0.0769], ["O", "4e", 0.1421, 0.5485, 0.5752], ["O", "4e", 0.1526, 0.0575, 0.6535], ["O", "4e", 0.22, 0.6961, 0.1464], ["O", "4e", 0.2328, 0.7074, 0.4279], ["O", "4e", 0.297, 0.5578, 0.9777], ["O", "4e", 0.3105, 0.0272, 0.9056], ["O", "4e", 0.3785, 0.2068, 0.4307], ["O", "4e", 0.4579, 0.0479, 0.2802], ["O", "4e", 0.4831, 0.1889, 0.7897]]}}, "notes_on_the_results": {"notes": ["Relaxed Bi₂Mo₃O₁₂: space group P2_1/c, 68 atoms in the primitive cell, 13.90 Å³ per atom, 6.31 g/cm³", "Neighbours: Bi1 and Bi2 have 8 O at 2.17 to 2.85 Å. Mo1, Mo2 and Mo3 have 5 O (4 at 1.70 to 1.89 and 1 at 2.16 to 2.33 Å) [more O from 2.57 Å]. O1 and O6 have 1 Mo at 1.87 to 1.89 Å and 2 Bi at 2.28 to 2.34 Å. O2 has 1 Mo at 1.85 Å and 2 Bi at 2.23 and 2.60 Å. O3 and O7 have 1 Mo at 1.73 to 1.74 Å and 1 Bi at 2.56 to 2.85 Å (Mo–O–Bi 128 to 130°). O4, O10 and O12 have 2 Mo (1 at 1.87 to 1.88 and 1 at 2.16 to 2.33 Å) and 1 Bi at 2.17 to 2.34 Å. O5 and O8 have 1 Mo at 1.75 to 1.77 Å and 2 Bi at 2.57 to 2.78 Å. O9 has 1 Mo at 1.70 Å. O11 has 1 Mo at 1.71 Å and 1 Bi at 2.51 Å (Mo–O–Bi 137°). The shortest Mo–Mo distance is 3.33 Å, Bi–Mo 3.56 Å and Bi–Bi 3.81 Å.", "DFT ends in this structure from the starting structure. From a learned potential's guess it ends with 60 of the 68 atoms over 0.15 Å from their places here, by up to 0.53 Å for O, in a cell that is strained by up to 5%. That is 26 meV higher for all 68 atoms together, though on another k-mesh.", "Formation energy: −1.945 eV per atom, from rhombohedral Bi (space group R-3m), bcc Mo (space group Im-3m) and O₂ molecules.", "Magnetism: no moments survive from a start with parallel spins.", "Band gap (r²SCAN+D4): 2.83 eV, indirect, from a point near k = (0.17, 0, 0.33) to Γ. At their nearest, the two edges' k-points lie 0.29 Å⁻¹ apart. The least direct gap is 2.86 eV, at a point near k = (0.09, 0, 0.35). Spin–orbit coupling, which is left out, may narrow this gap. In our tests on 266 insulators with bismuth, pooled over methods from PBE and r²SCAN to hybrids and G₀W₀, it took 0.45 eV off the gap in the median, and up to 1.7. Here k is in the reciprocal axes of the conventional cell."]}, "run_times": {"this_calculation": ["The learned potential PET-MAD, first guess at the structure, which DFT may not use (68 atoms): 33 s on 4 vCPUs (AMD EPYC).", "r²SCAN+D4 single point, 4 runs (68 atoms): from 23 s (12 k-points, spin-polarised) to 36 s (48 k-points) on 16 vCPUs (AMD EPYC), summing to 1.9 min.", "r²SCAN+D4 relaxation, 3 runs (68 atoms): from 24 s (12 k-points, 6 steps) to 33 s (12 k-points, 8 steps) on 16 vCPUs, summing to 82 s.", "r²SCAN+D4 single point with band energies, 2 runs (68 atoms, 12 k-points): 22 s (bands at 17 k-points) and 52 s (bands at 59 k-points) on 16 vCPUs (AMD EPYC).", "Together these used 73 vCPU-minutes."]}}